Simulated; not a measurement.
{"formula": "TiFe", "space_group": "Pm-3m", "property": "the elastic constants, and the bulk, shear and Young's moduli", "method": {"name": "small strains, starting from the crystal as relaxed in r²SCAN+rVV10", "program": "our DFT code", "run_in": "r²SCAN+rVV10", "as_run": ["Our DFT code strained the relaxed crystal, in r²SCAN+rVV10."], "in_general": "The cell is strained slightly along each independent direction, its atoms are relaxed, and the elastic constants are read from the stresses, in the ground state's own method and magnetic order. The moduli are Hill's means for a dense polycrystal at 0 K. They say how a perfect crystal gives at first, and nothing of when it yields or breaks. Our DFT code, VASP or ABINIT gives the forces and stresses, and our own scripts fit the constants to them. Outside our DFT code they also relax the atoms, and they correct VASP's stress for its cutoff."}, "notes": ["Our DFT code strained the relaxed crystal, in r²SCAN+rVV10."], "values": {"bulk_modulus_in_GPa": 211, "shear_modulus_in_GPa": 119, "Young's_modulus_in_GPa": 302}, "structure": {"cell": {"a": 2.93}, "sites": [["Ti", "1a", 0, 0, 0], ["Fe", "1b", 0.5, 0.5, 0.5]], "relaxed_in": "r²SCAN+rVV10", "starting_structure": "a measured one from the Crystallography Open Database"}, "notes_on_the_results": {"notes": ["Elastic constants in GPa (atoms relaxed under strains of about 2%): C₁₁ = 434, C₁₂ = 99.8, C₄₄ = 95.2.", "A polycrystal, by Hill's mean: bulk modulus 211 GPa, shear modulus 119 GPa, Young's modulus 302 GPa, Poisson's ratio 0.26."]}, "run_times": {"this_calculation": ["Our DFT code, r²SCAN+rVV10 relaxation in a fixed cell for the elastic constants, 2 runs (2 atoms, 28×28×28 k-mesh, 1 step): 11 to 44 s each on 16 vCPUs."]}}